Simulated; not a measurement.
{"formula": "MgCd3Te4", "space_group": "I-42m", "property": "Seebeck coefficient against doping and temperature", "of": {"carriers": "holes"}, "method": {"name": "Boltzmann equation at a constant relaxation time, on r²SCAN's bands with spin–orbit coupling and without rVV10", "program": "The DFT code and BoltzTraP2 26.3.1"}, "notes": ["BoltzTraP2 interpolated the bands from 126 k-points that symmetry leaves distinct, and misses further points near the edges by about 1 meV.", "Each mass is that of one parabolic band with as many holes and the same conductivity or Seebeck coefficient.", "The values without an axis are for grains of all orientations side by side.", "While one sign of carrier conducts, the coefficient depends on how the relaxation time changes with energy, and not on its length. The second set of values has scattering in proportion to the density of states, which in doped crystals missed measurements by more, nearly always falling short, and sometimes had the wrong sign.", "The highest power factor is sought among the dopings of 10¹⁷ to 10²¹ per cm³ that give the coefficient the carriers' own sign, and leave the Fermi level within 0.5 eV of the gap.", "Doping only moves the Fermi level in the static crystal's bands, which is crude at 10²¹ per cm³. Phonon drag and polarons are left out, and whether the crystal can be so doped or so heated isn't calculated.", "The remaining notes are on the crystal's structure and ground state.", "The gap in r²SCAN+rVV10 is typically 20 to 30% too narrow, by our tests.", "With spin–orbit coupling a gap in r²SCAN+rVV10 is usually too narrow, so it needn't be nearer the real one than the gap without."], "caution": "Some of these results are doubtful; see the notes after them.", "values": {"net_doping_per_cm3": [1e+18, 1e+19, 1e+20, 1e+21], "seebeck_coefficient_microvolt_per_K": {"300 K": [492, 296, 124, 36], "600 K": [587, 390, 202, 73], "900 K": [646, 448, 256, 103]}, "seebeck_coefficient_with_scattering_by_density_of_states_microvolt_per_K": {"300 K": [434, 242, 83, 11], "600 K": [528, 331, 148, 29], "900 K": [580, 384, 194, 48]}, "seebeck_coefficient_by_axis_microvolt_per_K": {"a": {"300 K": [492, 296, 124, 36], "600 K": [587, 390, 202, 72], "900 K": [646, 448, 256, 101]}, "c": {"300 K": [491, 296, 124, 36], "600 K": [586, 389, 202, 74], "900 K": [646, 449, 257, 106]}}, "conductivity_over_relaxation_time_1e18_per_ohm_m_s": {"300 K": [0.044, 0.44, 4.2, 33], "600 K": [0.041, 0.41, 4.0, 33], "900 K": [0.038, 0.38, 3.7, 32]}, "conductivity_over_relaxation_time_by_axis_1e18_per_ohm_m_s": {"a": {"300 K": [0.044, 0.44, 4.2, 34], "600 K": [0.041, 0.41, 4.0, 33], "900 K": [0.038, 0.38, 3.7, 32]}, "c": {"300 K": [0.044, 0.44, 4.2, 33], "600 K": [0.041, 0.41, 4.0, 33], "900 K": [0.038, 0.38, 3.7, 32]}}, "undoped_seebeck_coefficient_microvolt_per_K": {"900 K": -514}, "undoped_seebeck_coefficient_with_scattering_by_density_of_states_microvolt_per_K": {"900 K": -793}, "undoped_seebeck_coefficient_by_axis_microvolt_per_K": {"a": {"900 K": -518}, "c": {"900 K": -508}}, "undoped_conductivity_over_relaxation_time_1e18_per_ohm_m_s": {"900 K": 0.00067}, "undoped_conductivity_over_relaxation_time_by_axis_1e18_per_ohm_m_s": {"a": {"900 K": 0.00067}, "c": {"900 K": 0.00065}}, "undoped_carriers_of_each_sign_per_cm3": {"900 K": 3100000000000000.0}, "fermi_level_below_the_valence_band_top_eV": {"300 K": [-0.08, -0.02, 0.07, 0.31], "600 K": [-0.22, -0.1, 0.04, 0.3], "900 K": [-0.38, -0.2, -0.01, 0.28]}, "conductivity_mass_in_electron_masses": {"300 K": [0.64, 0.65, 0.67, 0.84], "600 K": [0.69, 0.69, 0.71, 0.86], "900 K": [0.74, 0.74, 0.76, 0.89]}, "seebeck_mass_in_electron_masses": {"300 K": [0.99, 0.99, 1.0, 1.2], "600 K": [1.0, 1.0, 1.1, 1.2], "900 K": [1.1, 1.1, 1.1, 1.2]}, "highest_power_factor_over_relaxation_time_1e10_W_per_m_K2_s": {"300 K": 6.4, "600 K": 18, "900 K": 34}, "doping_at_that_power_factor_per_cm3": {"300 K": 9e+19, "600 K": 3e+20, "900 K": 6e+20}, "seebeck_coefficient_at_that_power_factor_microvolt_per_K": {"300 K": 131, "600 K": 127, "900 K": 127}, "gap_of_these_bands_eV": 1.43}, "structure": {"cell": {"a": 6.497, "c": 12.993}, "sites": [["Mg", "2a", 0, 0, 0], ["Cd", "2b", 0, 0, 0.5], ["Cd", "4d", 0, 0.5, 0.25], ["Te", "8i", 0.2472, 0.2472, 0.1237]], "relaxed_in": "r²SCAN+rVV10", "starting_structure": "a calculated one from the Alexandria database"}, "ground_state": {"method": "r²SCAN+rVV10", "program": "dft", "energy_above_hull_meV_per_atom": 2, "magnetic_order": "none"}, "notes_on_the_results": {"notes": ["The bands have a gap of 1.43 eV, against a gap of 1.69 eV without spin–orbit coupling.", "Within 0.3 eV of their top, the valence bands have maxima at Γ (one valley, shared by 2 bands).", "The undoped values hang on the gap, and the coefficient above all on the assumption that electrons and holes have the same relaxation time. At 900 K they hold only for a perfect crystal, since a real one's defects can outnumber so few carriers. At 900 K the coefficient can be tens of μV/K off, since the sums count no state over 18 kT from the Fermi level. At 300 and 600 K the gap is too wide for the sums to give them."], "on_the_method": {"known_error": "In our only tests with gaps over 1 eV in r²SCAN, on three oxides and TiCoSb, whose gaps reach 2.2 eV, it fell short of all 14 measured coefficients, typically by a third."}}, "run_times": {"this_property": ["r²SCAN single point, 2 runs (8 atoms): 9 s (32 k-points) and 12 s (147 k-points) on 4 vCPUs (AMD EPYC).", "r²SCAN single point with band energies, 2 runs (8 atoms, 32 k-points): 8 s (bands at 10 k-points) and 14 s (bands at 39 k-points) on 4 vCPUs (AMD EPYC).", "r²SCAN+SOC single point with band energies, 4 runs (8 atoms, 32 k-points): from 13 s (bands at 17 k-points) to 27 s (bands at 70 k-points) on 16 vCPUs (AMD EPYC), summing to 82 s.", "BoltzTraP2, band interpolation and Boltzmann transport (8 atoms, 14 bands, 126 irreducible k-points): 7 s on 4 vCPUs (AMD EPYC).", "BoltzTraP2, band interpolation and search for valleys (8 atoms, 14 bands, 126 irreducible k-points): 6 s on 4 vCPUs (AMD EPYC).", "Together these used 26 vCPU-minutes."]}}